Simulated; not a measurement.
{"formula": "Y2ScAgN", "space_group": "P4/mmm", "property": "electric field gradients and quadrupole couplings", "method": {"name": "r²SCAN", "program": "dft", "known_error": "In our tests on 74 crystals, 83 quadrupole couplings of various elements lay typically 10% from the measured ones, and within 25% four times in five, though small ones can be far off."}, "notes": ["The gradients are for atoms at rest. Vzz is the tensor's principal value of largest size. A coupling is the size of eQVzz/h, for the isotope's tabulated quadrupole moment Q (Stone, IAEA, INDC(NDS)-0833, 2021)."], "caution": "Some of these results are doubtful; see the notes after them.", "structure": {"cell": {"a": 4.883, "c": 4.275}, "sites": [["Y", "2e", 0, 0.5, 0.5], ["Sc", "1a", 0, 0, 0], ["Ag", "1c", 0.5, 0.5, 0], ["N", "1b", 0, 0, 0.5]], "relaxed_in": "r²SCAN", "starting_structure": "a calculated one from the Alexandria database"}, "values": {"sites": {"Y": {"Vzz_1e21_V_per_m2": -10.1, "asymmetry": 0.11}, "Sc": {"Vzz_1e21_V_per_m2": -11.5, "asymmetry": 0.0, "Vzz_axis": "along c (towards a neighbouring N)", "isotope": "45Sc", "quadrupole_coupling_size_MHz": 61.3, "highest_NQR_line_MHz": 13.1}, "Ag": {"Vzz_1e21_V_per_m2": 9.72, "asymmetry": 0.0}, "N": {"Vzz_1e21_V_per_m2": -1.87, "asymmetry": 0.0, "isotope": "14N", "quadrupole_coupling_size_MHz": 0.925, "highest_NQR_line_MHz": 0.694}}}, "ground_state": {"method": "r²SCAN", "program": "dft", "energy_above_hull_meV_per_atom": 74, "magnetic_order": "none"}, "notes_on_the_results": {"notes": ["At Y, Ag and N, a coarser mesh of k-points may change the gradient by up to a quarter, or by 0.04 × 10²¹ V/m² where it is small."]}, "run_times": {"this_property": ["r²SCAN single point with electric field gradients, 2 runs (5 atoms): 16 s (1,782 k-points) and 26 s (3,744 k-points) on 4 vCPUs (AMD EPYC)."]}}